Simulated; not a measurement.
{"formula": "LaGaTe2", "space_group": "R-3m", "property": "Bader charges", "method": {"name": "r²SCAN+rVV10, with Bader's analysis of the density", "program": "our DFT code", "known_error": "In our tests on over 100 crystals, our DFT code's and VASP's mean charges of an element differed by 0.01 e in the median, and by about 0.3 e at most, in perchlorates, where our DFT code's match a calculation with all the electrons."}, "notes": ["A Bader charge is not an oxidation state: in a salt it's usually smaller, and in an alloy it also counts how the atoms share the space.", "Our own script averages the atoms' charges, and gives any maximum of the density on a bond between two like atoms of a non-metal or metalloid to those atoms.", "The values leave out spin–orbit coupling.", "The remaining notes are on the crystal's structure and ground state.", "Without spin–orbit coupling, a narrow gap in r²SCAN+rVV10 of a compound of Sb, Te, Hg or Tl can be too wide as well as too narrow."], "values": {"mean_charges_e": {"La": 1.7, "Ga": 0.46, "Te": -1.08}, "mean_basin_volumes_Å3": {"La": 23.8, "Ga": 23.9, "Te": 43.9}}, "structure": {"cell": {"a": 4.549, "c": 22.694}, "sites": [["La", "3a", 0, 0, 0], ["Ga", "3b", 0, 0, 0.5], ["Te", "6c", 0, 0, 0.2507]], "relaxed_in": "r²SCAN+rVV10", "starting_structure": "a calculated one from the Alexandria database"}, "ground_state": {"method": "r²SCAN+rVV10", "program": "our DFT code", "energy_above_hull_meV_per_atom": 156, "magnetic_order": "none"}, "notes_on_the_results": {"notes": ["The remaining notes are on the crystal's structure and ground state.", "Another structure of this formula, one from Alexandria in space group P2_1/m, lies 132 meV per atom below the crystal."]}, "run_times": {"this_property": ["Our DFT code, r²SCAN+rVV10 single point with Bader charges (4 atoms, 256 k-points): 15 s on 4 vCPUs (Intel Xeon)."]}}